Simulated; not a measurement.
{"formula": "RbCrMoF6", "space_group": "C2/c", "property": "altermagnetism and spin splitting", "method": {"name": "r²SCAN+U (U = 1 eV on Cr and 2.7 eV on Mo)", "program": "dft", "known_error": "Its classing of a given order agreed with a second analysis for all 137 antiferromagnets in our tests, so it is as sure as the calculated order and structure."}, "notes": ["In the calculated order, spins are opposed in all of the Cr–Mo pairs at 3.16 Å and in none at 3.30 Å. The real crystal's pattern can be another.", "The remaining notes are on the crystal's structure and ground state.", "The gap in r²SCAN+U may be too narrow, but a U on Mo or W can also open a gap in a crystal that is really a metal.", "r²SCAN+U can choose the wrong magnetic order, or give one to a crystal that really has none.", "With a U, an order of the d orbitals can distort a crystal far more than it really does."], "caution": "The crystal's structure or ground state is in some doubt; see the notes after the results.", "values": {"is_altermagnet": false, "largest_spin_moment_within_a_sphere_μB": 3.16}, "structure": {"cell": {"a": 5.801, "b": 9.45, "c": 11.983, "beta": 91.69}, "sites": [["Rb", "4a", 0, 0, 0], ["Cr", "4e", 0, 0.3214, 0.25], ["Mo", "4e", 0, 0.6555, 0.25], ["F", "8f", 0.1323, 0.4819, 0.3419], ["F", "8f", 0.1569, 0.1986, 0.8503], ["F", "8f", 0.1873, 0.1716, 0.3315]], "relaxed_in": "r²SCAN+U (U = 1 eV on Cr and 2.7 eV on Mo)", "starting_structure": "a calculated one from the Alexandria database"}, "ground_state": {"method": "r²SCAN+U", "program": "dft", "energy_above_hull_meV_per_atom": 91, "magnetic_order": "antiferromagnetic"}, "notes_on_the_results": {"notes": ["It isn't an altermagnet, since a translation takes one spin's atoms to the other's, which makes the two spins' bands the same at every k-point. None of the orders that were searched is one.", "The remaining notes are on the crystal's structure and ground state.", "The crystal's relaxation began in space group P-31c with 18 atoms in the primitive cell, and didn't keep that symmetry.", "The lowest calculated mixture of competing phases rests on the fitted energy of Mo, with which that metal's compounds are usually off by 0.1 eV for each of its atoms, and seldom by over 0.3. Alloys and other metal-rich compounds of Mo are left out in r²SCAN+U, and one of them might lower the mixture."]}}